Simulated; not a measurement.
{"material": "amorphous Mg₀.₈Ba₀.₂O₁ on Ge", "family": "amorphous insulators on silicon, germanium and other cubic channels", "design": {"channel": "Ge", "host": "Mg", "guest": "Ba", "share": 0.2, "nitrogen": 0}, "what": "one periodic stack of amorphous Mg₀.₈Ba₀.₂O₁ and Ge(001), with two interfaces", "formula": "Ba15Mg60Ge88O91", "method": "A stack is periodic, with two abrupt interfaces on Ge(001), and has no native oxide, interlayer, hydrogen or fixed charge. The insulator has just enough extra anions to take the electrons of the faces' cut bonds. The insulator was melted and quenched between the faces by the learned potential PET-MAD, with every mass set to 25 u, under restraints that keep the channel whole, its back bonds free of anions, the anions apart and the film unpolarised. Then r²SCAN relaxed it for up to about eight steps at one k-point, with the channel's inner planes held, and lined up the two sides by the potentials at their atoms. The insulator's edges are medians over 6 cells of the glass alone, which PET-MAD quenched and r²SCAN relaxed. They are from PBE0 with 1/ε∞ of exact exchange, in one snapshot of PET-MAD's zero-point and 300 K vibrations. The channel's edges are HSE06's at r²SCAN's lattice, with the valence edge raised as spin–orbit coupling raises r²SCAN's. The code is our DFT code, but for the channel's lattice and spin–orbit shift and the glass's ε∞, which are VASP's.", "check_against_measurements": {"summary": "This method failed its check, against internal photoemission from one group on 12 channels and photoemission from seven groups on silicon. Between channels, a change in the insulator's conduction edge over the channel's valence edge was 0.68 eV off (root mean square), where 0.5 was allowed and predicting no change gives 0.70. A change of insulator was 0.69 eV off for electrons, against 0.64, and 0.87 for holes, against 0.92. Without silica, both were about twice as far off as predicting no change. Against internal photoemission, the conduction edges of insulators other than silica lay 0.5 eV too low on silicon, on average, and 0.5 eV too high on germanium. Barriers for holes were 0.7 eV too high on average, and Al₂O₃'s and HfO₂'s on silicon 0.9 to 2.3 eV too high. Nine of the alloy channels weren't compared, SiGe among them. The channel's gap, which the barrier for electrons subtracts, is unchecked, as are the density, the permittivity and the bonds.", "properties": {}}, "caveats": ["The potential feels no long-range field, and it sets where the ions near the interface end up, and so the interface's dipole. Melting eight pairs again in r²SCAN moved their mean barriers by up to 0.7 eV, and the standard errors leave that out.", "A stack has a gap if r²SCAN gives it over 0.3 eV at its one k-point. The others are averaged in, and the mean is unsound if they are the majority.", "By our own rule, a cell is partly crystallised if its cations' strongest Bragg peak is over half a perfect crystal's. Glassy ones have 0.15 to 0.4 of it, and some lie between.", "The hybrid's gaps of these glasses can miss those of real films by about 2 eV either way. Silica's is 9.9 eV against a measured 8.9 (Afanas'ev and Stesmans, 2000)."], "this_stack": {"electron_barrier_ev": 3.09, "hole_barrier_ev": 1.685, "r2scan_gap_at_one_k_point_ev": 0.121}, "mean_of_all_stacks": {"electron_barrier_ev": 2.576, "hole_barrier_ev": 2.198, "percent_with_a_gap": 90.0}, "partly_crystallised": false, "strongest_bragg_peak_of_the_cations": 0.184, "mean_atom_of_the_channel_faces": {"bonds_to_insulator_anions": 1.812, "bonds_to_insulator_cations": 0.125, "bonds_along_the_face": 0.25, "share_with_under_four_bonds": 0.0}, "largest_force_left_ev_angstrom": 0.076, "quench_ps": 14.7, "structure_from_learned_potential": {"lattice_angstrom": [[11.361, 0.0, 0.0], [0.0, 11.361, 0.0], [0.0, 0.0, 34.833]], "sites_fractional": [["Ge", 0.9945, 0.9835, 0.4032], ["Ge", 0.2828, 0.2875, 0.4091], ["Ge", 0.9786, 0.4748, 0.4028], ["Ge", 0.3034, 0.783, 0.4065], ["Ge", 0.4658, 0.9453, 0.4075], ["Ge", 0.7714, 0.2576, 0.4017], ["Ge", 0.4936, 0.5035, 0.4041], ["Ge", 0.7811, 0.7678, 0.4127], ["Ge", 0.1317, 0.3744, 0.3655], ["Ge", 0.3817, 0.1222, 0.3714], ["Ge", 0.1377, 0.8668, 0.3677], ["Ge", 0.3752, 0.6285, 0.3633], ["Ge", 0.6292, 0.3787, 0.3665], ["Ge", 0.8826, 0.1211, 0.3626], ["Ge", 0.6306, 0.8669, 0.3698], ["Ge", 0.8751, 0.6279, 0.3668], ["Ge", 0.0062, 0.2503, 0.3251], ["Ge", 0.2515, 0.0051, 0.3277], ["Ge", 0.0045, 0.7495, 0.3268], ["Ge", 0.249, 0.5024, 0.3251], ["Ge", 0.5024, 0.2489, 0.3279], ["Ge", 0.7472, 0.9977, 0.3268], ["Ge", 0.5061, 0.7506, 0.3256], ["Ge", 0.7497, 0.5044, 0.326], ["Ge", 0.125, 0.125, 0.2854], ["Ge", 0.375, 0.375, 0.2854], ["Ge", 0.125, 0.625, 0.2854], ["Ge", 0.375, 0.875, 0.2854], ["Ge", 0.625, 0.125, 0.2854], ["Ge", 0.875, 0.375, 0.2854], ["Ge", 0.625, 0.625, 0.2854], ["Ge", 0.875, 0.875, 0.2854], ["Ge", 0.0, 0.0, 0.2446], ["Ge", 0.25, 0.25, 0.2446], ["Ge", 0.0, 0.5, 0.2446], ["Ge", 0.25, 0.75, 0.2446], ["Ge", 0.5, 0.0, 0.2446], ["Ge", 0.75, 0.25, 0.2446], ["Ge", 0.5, 0.5, 0.2446], ["Ge", 0.75, 0.75, 0.2446], ["Ge", 0.125, 0.375, 0.2038], ["Ge", 0.375, 0.125, 0.2038], ["Ge", 0.125, 0.875, 0.2038], ["Ge", 0.375, 0.625, 0.2038], ["Ge", 0.625, 0.375, 0.2038], ["Ge", 0.875, 0.125, 0.2038], ["Ge", 0.625, 0.875, 0.2038], ["Ge", 0.875, 0.625, 0.2038], ["Ge", 0.0, 0.25, 0.1631], ["Ge", 0.25, 0.0, 0.1631], ["Ge", 0.0, 0.75, 0.1631], ["Ge", 0.25, 0.5, 0.1631], ["Ge", 0.5, 0.25, 0.1631], ["Ge", 0.75, 0.0, 0.1631], ["Ge", 0.5, 0.75, 0.1631], ["Ge", 0.75, 0.5, 0.1631], ["Ge", 0.125, 0.125, 0.1223], ["Ge", 0.375, 0.375, 0.1223], ["Ge", 0.125, 0.625, 0.1223], ["Ge", 0.375, 0.875, 0.1223], ["Ge", 0.625, 0.125, 0.1223], ["Ge", 0.875, 0.375, 0.1223], ["Ge", 0.625, 0.625, 0.1223], ["Ge", 0.875, 0.875, 0.1223], ["Ge", 0.0087, 0.9972, 0.0806], ["Ge", 0.2507, 0.2488, 0.0816], ["Ge", 0.9996, 0.502, 0.0816], ["Ge", 0.2571, 0.7495, 0.0799], ["Ge", 0.4995, 0.0008, 0.078], ["Ge", 0.7556, 0.2502, 0.0792], ["Ge", 0.5065, 0.4965, 0.0818], ["Ge", 0.7458, 0.7573, 0.0806], ["Ge", 0.13, 0.3824, 0.0421], ["Ge", 0.3629, 0.1204, 0.0381], ["Ge", 0.1453, 0.8839, 0.0382], ["Ge", 0.3929, 0.6277, 0.0404], ["Ge", 0.6367, 0.3835, 0.0382], ["Ge", 0.8941, 0.1322, 0.0398], ["Ge", 0.6243, 0.8754, 0.033], ["Ge", 0.8787, 0.6329, 0.0432], ["Ge", 0.0331, 0.2495, 0.9973], ["Ge", 0.2126, 0.0293, 0.9838], ["Ge", 0.998, 0.7656, 0.0034], ["Ge", 0.2794, 0.4852, 0.003], ["Ge", 0.4815, 0.2726, 0.004], ["Ge", 0.7865, 0.992, 0.9997], ["Ge", 0.5546, 0.6895, 0.995], ["Ge", 0.7305, 0.5523, 0.0001], ["O", 0.1718, 0.2559, 0.5536], ["O", 0.0354, 0.5622, 0.8963], ["Mg", 0.3539, 0.3872, 0.4875], ["O", 0.9323, 0.1164, 0.5883], ["Mg", 0.4736, 0.5574, 0.5595], ["O", 0.6162, 0.8783, 0.7607], ["O", 0.8584, 0.7282, 0.7374], ["O", 0.1275, 0.3573, 0.6259], ["O", 0.0973, 0.7477, 0.7598], ["Mg", 0.9102, 0.0183, 0.4797], ["O", 0.6583, 0.2006, 0.5448], ["Mg", 0.4519, 0.0988, 0.9284], ["Ba", 0.3431, 0.8498, 0.6017], ["O", 0.5555, 0.1242, 0.8091], ["O", 0.7043, 0.1766, 0.4367], ["Ba", 0.105, 0.7165, 0.8388], ["Mg", 0.2113, 0.1645, 0.7428], ["Ba", 0.4634, 0.6087, 0.6935], ["Mg", 0.8979, 0.3363, 0.7202], ["Mg", 0.7695, 0.4673, 0.5482], ["Mg", 0.7922, 0.0592, 0.7162], ["O", 0.04, 0.2331, 0.7386], ["Ba", 0.285, 0.046, 0.4814], ["O", 0.217, 0.0686, 0.8587], ["O", 0.5437, 0.6006, 0.4382], ["Mg", 0.6584, 0.3146, 0.6998], ["O", 0.8719, 0.1643, 0.5028], ["Ba", 0.4194, 0.803, 0.8841], ["O", 0.4567, 0.9867, 0.6509], ["Mg", 0.2894, 0.7149, 0.7694], ["Ba", 0.5822, 0.8756, 0.5213], ["O", 0.3512, 0.8458, 0.8044], ["O", 0.2442, 0.5602, 0.8016], ["Mg", 0.603, 0.2878, 0.9204], ["Mg", 0.4923, 0.1603, 0.5526], ["O", 0.3652, 0.474, 0.5941], ["Mg", 0.9496, 0.113, 0.7689], ["O", 0.6957, 0.3486, 0.823], ["Ba", 0.7088, 0.5587, 0.7938], ["O", 0.834, 0.8289, 0.9066], ["Mg", 0.1407, 0.6281, 0.4727], ["Mg", 0.4133, 0.3093, 0.7033], ["O", 0.329, 0.4427, 0.7244], ["O", 0.3122, 0.7703, 0.7147], ["O", 0.5416, 0.203, 0.9638], ["O", 0.4341, 0.7174, 0.5412], ["O", 0.1538, 0.9843, 0.5382], ["O", 0.187, 0.8113, 0.8974], ["O", 0.2999, 0.1796, 0.694], ["O", 0.7995, 0.0453, 0.952], ["Mg", 0.2642, 0.1083, 0.5641], ["O", 0.418, 0.3816, 0.8184], ["O", 0.6109, 0.4527, 0.5761], ["Mg", 0.7163, 0.9592, 0.9081], ["O", 0.7013, 0.9131, 0.5835], ["Mg", 0.9142, 0.8485, 0.6913], ["O", 0.9904, 0.862, 0.5868], ["Ba", 0.1465, 0.5557, 0.5658], ["Mg", 0.9158, 0.4986, 0.8595], ["O", 0.1878, 0.6881, 0.6185], ["O", 0.8787, 0.8913, 0.4242], ["O", 0.8016, 0.21, 0.6865], ["O", 0.0897, 0.9767, 0.9592], ["O", 0.9827, 0.0583, 0.8958], ["Mg", 0.8673, 0.7207, 0.5035], ["Mg", 0.9059, 0.9958, 0.8486], ["O", 0.7549, 0.9239, 0.6833], ["O", 0.7281, 0.2062, 0.893], ["Mg", 0.9445, 0.927, 0.936], ["O", 0.3991, 0.3947, 0.9821], ["O", 0.6107, 0.7399, 0.8396], ["Ba", 0.1581, 0.5173, 0.6749], ["O", 0.7503, 0.6318, 0.532], ["Mg", 0.264, 0.0032, 0.8054], ["Mg", 0.8398, 0.6043, 0.6958], ["O", 0.0478, 0.0435, 0.4455], ["Mg", 0.7011, 0.7989, 0.7198], ["Mg", 0.3821, 0.4914, 0.7755], ["O", 0.2742, 0.7341, 0.4537], ["O", 0.0399, 0.6952, 0.5112], ["O", 0.2496, 0.5235, 0.498], ["O", 0.2401, 0.5369, 0.9581], ["O", 0.3169, 0.5897, 0.8894], ["O", 0.1943, 0.3316, 0.8674], ["Mg", 0.5969, 0.1009, 0.8633], ["Mg", 0.1676, 0.6556, 0.9232], ["O", 0.9188, 0.6985, 0.6557], ["O", 0.039, 0.5252, 0.4445], ["O", 0.2039, 0.9973, 0.7508], ["Mg", 0.0315, 0.2795, 0.5877], ["Ba", 0.4292, 0.9693, 0.7239], ["O", 0.5512, 0.9858, 0.9048], ["O", 0.7742, 0.1218, 0.7674], ["Mg", 0.6592, 0.5799, 0.9086], ["Ba", 0.1024, 0.3758, 0.7946], ["O", 0.4721, 0.2169, 0.8834], ["Mg", 0.5693, 0.3636, 0.5269], ["Mg", 0.3855, 0.6358, 0.4918], ["Mg", 0.4099, 0.5183, 0.9299], ["O", 0.5369, 0.2555, 0.7391], ["O", 0.7146, 0.4002, 0.4973], ["O", 0.025, 0.7112, 0.9578], ["Mg", 0.8283, 0.2126, 0.5552], ["O", 0.5334, 0.3642, 0.6662], ["Ba", 0.6551, 0.063, 0.6332], ["Mg", 0.8557, 0.9537, 0.5675], ["Mg", 0.0744, 0.3949, 0.9077], ["O", 0.9579, 0.1464, 0.8223], ["O", 0.2329, 0.2615, 0.4552], ["O", 0.2082, 0.0621, 0.6154], ["O", 0.882, 0.8679, 0.99], ["Ba", 0.7416, 0.7132, 0.613], ["O", 0.907, 0.3681, 0.5609], ["O", 0.9682, 0.4976, 0.715], ["O", 0.9378, 0.9758, 0.7345], ["Mg", 0.1725, 0.9777, 0.9056], ["Mg", 0.7737, 0.7819, 0.8544], ["Ba", 0.0539, 0.1175, 0.6717], ["Mg", 0.1627, 0.8588, 0.7198], ["O", 0.4104, 0.2215, 0.6011], ["Mg", 0.0718, 0.0129, 0.5872], ["Mg", 0.2967, 0.4771, 0.85], ["O", 0.7335, 0.9897, 0.85], ["Mg", 0.3176, 0.2134, 0.8532], ["Mg", 0.5019, 0.3769, 0.613], ["O", 0.9519, 0.538, 0.8058], ["O", 0.3906, 0.3972, 0.4249], ["O", 0.4732, 0.6334, 0.7673], ["Mg", 0.9863, 0.6138, 0.7569], ["O", 0.4064, 0.0165, 0.5467], ["O", 0.5233, 0.6617, 0.9454], ["O", 0.5553, 0.4449, 0.9028], ["Mg", 0.6542, 0.5611, 0.4837], ["Mg", 0.8799, 0.1846, 0.9209], ["O", 0.7745, 0.5566, 0.9518], ["Mg", 0.3478, 0.1163, 0.6438], ["O", 0.3086, 0.0245, 0.9441], ["Mg", 0.8201, 0.2499, 0.846], ["Mg", 0.8953, 0.6602, 0.9211], ["Mg", 0.6793, 0.2625, 0.7741], ["O", 0.9157, 0.8435, 0.8227], ["Mg", 0.6749, 0.0055, 0.7956], ["Mg", 0.0499, 0.8491, 0.5331], ["O", 0.0712, 0.8929, 0.6727], ["Mg", 0.0722, 0.179, 0.8634], ["O", 0.6773, 0.6602, 0.6859], ["O", 0.7595, 0.7056, 0.4574], ["O", 0.4355, 0.2617, 0.5127], ["O", 0.9896, 0.2913, 0.951], ["Mg", 0.2716, 0.3297, 0.5949], ["Mg", 0.0522, 0.7786, 0.6318], ["Ba", 0.0322, 0.3201, 0.4912], ["O", 0.4884, 0.9607, 0.456], ["O", 0.7476, 0.3935, 0.7399], ["O", 0.9497, 0.3288, 0.8733], ["O", 0.4906, 0.5045, 0.5055], ["Mg", 0.4477, 0.2324, 0.7861], ["O", 0.2889, 0.182, 0.793], ["O", 0.1741, 0.1813, 0.9917], ["Mg", 0.7203, 0.2301, 0.4888], ["O", 0.8855, 0.3563, 0.4197], ["Mg", 0.5489, 0.3576, 0.853], ["Mg", 0.5157, 0.7792, 0.7953], ["O", 0.8843, 0.8932, 0.515], ["O", 0.7933, 0.6079, 0.8741], ["Mg", 0.9488, 0.843, 0.7695]]}, "structure_after_r2scan": {"lattice_angstrom": [[11.361, 0.0, 0.0], [0.0, 11.361, 0.0], [0.0, 0.0, 34.833]], "sites_fractional": [["Ge", 0.9875, 0.9826, 0.4054], ["Ge", 0.2732, 0.2848, 0.4104], ["Ge", 0.969, 0.4707, 0.4048], ["Ge", 0.2959, 0.7813, 0.4086], ["Ge", 0.4594, 0.9415, 0.4101], ["Ge", 0.7607, 0.2564, 0.4027], ["Ge", 0.4824, 0.5027, 0.4073], ["Ge", 0.7759, 0.7649, 0.414], ["Ge", 0.1249, 0.3744, 0.3659], ["Ge", 0.3781, 0.121, 0.3723], ["Ge", 0.1324, 0.8674, 0.3686], ["Ge", 0.3704, 0.6289, 0.3643], ["Ge", 0.6218, 0.3816, 0.3675], ["Ge", 0.8768, 0.1204, 0.3638], ["Ge", 0.6259, 0.8674, 0.3705], ["Ge", 0.8714, 0.6263, 0.3669], ["Ge", 0.0023, 0.2475, 0.3256], ["Ge", 0.2499, 0.0035, 0.3281], ["Ge", 0.0023, 0.7485, 0.3274], ["Ge", 0.2472, 0.5007, 0.3259], ["Ge", 0.4989, 0.2478, 0.3287], ["Ge", 0.7452, 0.9956, 0.3272], ["Ge", 0.5036, 0.749, 0.3262], ["Ge", 0.747, 0.5021, 0.3263], ["Ge", 0.125, 0.125, 0.2854], ["Ge", 0.375, 0.375, 0.2854], ["Ge", 0.125, 0.625, 0.2854], ["Ge", 0.375, 0.875, 0.2854], ["Ge", 0.625, 0.125, 0.2854], ["Ge", 0.875, 0.375, 0.2854], ["Ge", 0.625, 0.625, 0.2854], ["Ge", 0.875, 0.875, 0.2854], ["Ge", 0.0, 0.0, 0.2446], ["Ge", 0.25, 0.25, 0.2446], ["Ge", 0.0, 0.5, 0.2446], ["Ge", 0.25, 0.75, 0.2446], ["Ge", 0.5, 0.0, 0.2446], ["Ge", 0.75, 0.25, 0.2446], ["Ge", 0.5, 0.5, 0.2446], ["Ge", 0.75, 0.75, 0.2446], ["Ge", 0.125, 0.375, 0.2038], ["Ge", 0.375, 0.125, 0.2038], ["Ge", 0.125, 0.875, 0.2038], ["Ge", 0.375, 0.625, 0.2038], ["Ge", 0.625, 0.375, 0.2038], ["Ge", 0.875, 0.125, 0.2038], ["Ge", 0.625, 0.875, 0.2038], ["Ge", 0.875, 0.625, 0.2038], ["Ge", 0.0, 0.25, 0.1631], ["Ge", 0.25, 0.0, 0.1631], ["Ge", 0.0, 0.75, 0.1631], ["Ge", 0.25, 0.5, 0.1631], ["Ge", 0.5, 0.25, 0.1631], ["Ge", 0.75, 0.0, 0.1631], ["Ge", 0.5, 0.75, 0.1631], ["Ge", 0.75, 0.5, 0.1631], ["Ge", 0.125, 0.125, 0.1223], ["Ge", 0.375, 0.375, 0.1223], ["Ge", 0.125, 0.625, 0.1223], ["Ge", 0.375, 0.875, 0.1223], ["Ge", 0.625, 0.125, 0.1223], ["Ge", 0.875, 0.375, 0.1223], ["Ge", 0.625, 0.625, 0.1223], ["Ge", 0.875, 0.875, 0.1223], ["Ge", 0.0087, 0.9933, 0.0812], ["Ge", 0.238, 0.2633, 0.0858], ["Ge", 0.9936, 0.5025, 0.0819], ["Ge", 0.2582, 0.7448, 0.0822], ["Ge", 0.4879, 0.0003, 0.0764], ["Ge", 0.7559, 0.249, 0.0795], ["Ge", 0.5079, 0.4949, 0.083], ["Ge", 0.7397, 0.7593, 0.0807], ["Ge", 0.1237, 0.3833, 0.0417], ["Ge", 0.3441, 0.1481, 0.0409], ["Ge", 0.1337, 0.8606, 0.0404], ["Ge", 0.3933, 0.6275, 0.0435], ["Ge", 0.6316, 0.3788, 0.0384], ["Ge", 0.8917, 0.1239, 0.0405], ["Ge", 0.6135, 0.8742, 0.0322], ["Ge", 0.8601, 0.6213, 0.0438], ["Ge", 0.0493, 0.223, 0.0016], ["Ge", 0.1965, 0.9823, 0.9857], ["Ge", 0.9796, 0.75, 0.0059], ["Ge", 0.2755, 0.4927, 0.0073], ["Ge", 0.472, 0.2783, 0.0041], ["Ge", 0.7793, 0.9865, 0.0016], ["Ge", 0.542, 0.6888, 0.9953], ["Ge", 0.7109, 0.5486, 0.9987], ["O", 0.1535, 0.2453, 0.5553], ["O", 0.0179, 0.5402, 0.901], ["Mg", 0.336, 0.3746, 0.4904], ["O", 0.9112, 0.1027, 0.5903], ["Mg", 0.4539, 0.5405, 0.5621], ["O", 0.5955, 0.8471, 0.7685], ["O", 0.8387, 0.7071, 0.7404], ["O", 0.1064, 0.3395, 0.6287], ["O", 0.0766, 0.7287, 0.7637], ["Mg", 0.9046, 0.0062, 0.4835], ["O", 0.6395, 0.1835, 0.5455], ["Mg", 0.4314, 0.0887, 0.9307], ["Ba", 0.3193, 0.8327, 0.6017], ["O", 0.5302, 0.1061, 0.8127], ["O", 0.6866, 0.1751, 0.436], ["Ba", 0.0802, 0.6987, 0.8419], ["Mg", 0.1865, 0.1315, 0.7442], ["Ba", 0.4466, 0.5816, 0.6981], ["Mg", 0.8756, 0.3151, 0.7213], ["Mg", 0.7519, 0.452, 0.5499], ["Mg", 0.768, 0.0397, 0.7186], ["O", 0.0166, 0.2089, 0.7395], ["Ba", 0.2766, 0.0423, 0.4829], ["O", 0.203, 0.0567, 0.8616], ["O", 0.5218, 0.5962, 0.4441], ["Mg", 0.6334, 0.2937, 0.7028], ["O", 0.8554, 0.1526, 0.5034], ["Ba", 0.3875, 0.8006, 0.889], ["O", 0.4323, 0.964, 0.6527], ["Mg", 0.2603, 0.7025, 0.7741], ["Ba", 0.5665, 0.8609, 0.5235], ["O", 0.3341, 0.8226, 0.8109], ["O", 0.2331, 0.5525, 0.8054], ["Mg", 0.5886, 0.2794, 0.9205], ["Mg", 0.4742, 0.1434, 0.5548], ["O", 0.3457, 0.4578, 0.5971], ["Mg", 0.9227, 0.097, 0.771], ["O", 0.6728, 0.3296, 0.8261], ["Ba", 0.6998, 0.5337, 0.7926], ["O", 0.8084, 0.8094, 0.9108], ["Mg", 0.1283, 0.6213, 0.4745], ["Mg", 0.3849, 0.2878, 0.7067], ["O", 0.2998, 0.4168, 0.7317], ["O", 0.2939, 0.7441, 0.7197], ["O", 0.5223, 0.1989, 0.9649], ["O", 0.419, 0.7015, 0.5433], ["O", 0.1318, 0.9764, 0.5374], ["O", 0.1514, 0.8038, 0.9028], ["O", 0.2768, 0.1548, 0.6965], ["O", 0.7893, 0.0318, 0.9535], ["Mg", 0.2452, 0.0955, 0.5651], ["O", 0.3871, 0.3571, 0.822], ["O", 0.5931, 0.4361, 0.5789], ["Mg", 0.6964, 0.9444, 0.9113], ["O", 0.6813, 0.893, 0.5866], ["Mg", 0.8899, 0.8311, 0.6935], ["O", 0.9748, 0.851, 0.5886], ["Ba", 0.1269, 0.5384, 0.5666], ["Mg", 0.904, 0.4758, 0.8613], ["O", 0.163, 0.6698, 0.6203], ["O", 0.8729, 0.8874, 0.4254], ["O", 0.7763, 0.1894, 0.6889], ["O", 0.0634, 0.9883, 0.9624], ["O", 0.9686, 0.0351, 0.896], ["Mg", 0.8511, 0.7072, 0.5051], ["Mg", 0.8818, 0.9807, 0.8495], ["O", 0.726, 0.9027, 0.6878], ["O", 0.7112, 0.1842, 0.896], ["Mg", 0.9307, 0.9008, 0.9374], ["O", 0.3855, 0.3974, 0.9833], ["O", 0.582, 0.706, 0.8534], ["Ba", 0.1384, 0.5035, 0.6754], ["O", 0.7333, 0.6167, 0.5329], ["Mg", 0.2492, 0.9832, 0.8086], ["Mg", 0.8213, 0.5876, 0.6969], ["O", 0.0387, 0.0391, 0.4484], ["Mg", 0.6785, 0.7756, 0.7248], ["Mg", 0.3682, 0.4756, 0.7799], ["O", 0.2628, 0.7255, 0.4545], ["O", 0.0242, 0.6828, 0.5131], ["O", 0.2344, 0.5141, 0.4995], ["O", 0.234, 0.5591, 0.9656], ["O", 0.2895, 0.5771, 0.8931], ["O", 0.1713, 0.3171, 0.8682], ["Mg", 0.5764, 0.0852, 0.8663], ["Mg", 0.1455, 0.643, 0.9259], ["O", 0.8934, 0.6844, 0.6569], ["O", 0.0243, 0.5195, 0.4472], ["O", 0.1909, 0.9662, 0.7547], ["Mg", 0.0121, 0.2656, 0.5894], ["Ba", 0.4112, 0.9406, 0.7256], ["O", 0.5311, 0.9735, 0.909], ["O", 0.7472, 0.0974, 0.7702], ["Mg", 0.6297, 0.5869, 0.8973], ["Ba", 0.1073, 0.3639, 0.787], ["O", 0.4534, 0.2055, 0.8866], ["Mg", 0.5509, 0.345, 0.529], ["Mg", 0.3739, 0.6215, 0.4929], ["Mg", 0.3963, 0.517, 0.9317], ["O", 0.5129, 0.2334, 0.7415], ["O", 0.6956, 0.3848, 0.4992], ["O", 0.0015, 0.7066, 0.9588], ["Mg", 0.8094, 0.197, 0.5561], ["O", 0.5056, 0.3497, 0.6703], ["Ba", 0.6309, 0.0434, 0.6358], ["Mg", 0.8351, 0.9351, 0.5703], ["Mg", 0.0608, 0.3733, 0.9095], ["O", 0.9309, 0.1325, 0.8245], ["O", 0.2207, 0.2581, 0.456], ["O", 0.1873, 0.0472, 0.616], ["O", 0.8713, 0.8602, 0.9949], ["Ba", 0.7122, 0.6913, 0.6161], ["O", 0.8901, 0.3531, 0.5617], ["O", 0.9474, 0.4779, 0.7171], ["O", 0.9155, 0.9582, 0.7368], ["Mg", 0.1416, 0.9724, 0.9062], ["Mg", 0.7525, 0.7691, 0.8567], ["Ba", 0.0294, 0.0987, 0.6717], ["Mg", 0.1431, 0.8349, 0.7218], ["O", 0.3918, 0.2042, 0.6035], ["Mg", 0.0519, 0.0032, 0.5867], ["Mg", 0.2716, 0.4643, 0.8533], ["O", 0.7089, 0.9641, 0.8528], ["Mg", 0.2999, 0.2042, 0.8539], ["Mg", 0.4821, 0.3601, 0.616], ["O", 0.9461, 0.511, 0.8079], ["O", 0.3803, 0.3938, 0.4258], ["O", 0.4792, 0.6008, 0.7724], ["Mg", 0.9672, 0.5943, 0.759], ["O", 0.3874, 0.0004, 0.5485], ["O", 0.4998, 0.6616, 0.9475], ["O", 0.536, 0.4388, 0.9031], ["Mg", 0.6354, 0.5458, 0.4874], ["Mg", 0.8728, 0.1666, 0.9215], ["O", 0.7515, 0.5454, 0.9508], ["Mg", 0.3261, 0.0965, 0.6456], ["O", 0.2966, 0.9958, 0.9484], ["Mg", 0.7992, 0.2356, 0.8492], ["Mg", 0.8737, 0.6411, 0.9216], ["Mg", 0.6543, 0.2386, 0.7774], ["O", 0.895, 0.8271, 0.8252], ["Mg", 0.648, 0.9848, 0.7986], ["Mg", 0.0329, 0.8361, 0.5349], ["O", 0.0501, 0.872, 0.676], ["Mg", 0.0542, 0.1659, 0.8622], ["O", 0.6559, 0.6389, 0.6896], ["O", 0.7499, 0.6976, 0.4574], ["O", 0.4143, 0.2433, 0.5146], ["O", 0.0169, 0.2558, 0.9541], ["Mg", 0.2518, 0.3135, 0.5979], ["Mg", 0.0288, 0.7635, 0.6333], ["Ba", 0.0153, 0.3085, 0.4929], ["O", 0.4829, 0.9571, 0.4583], ["O", 0.7266, 0.3667, 0.7435], ["O", 0.9263, 0.3039, 0.8814], ["O", 0.4726, 0.486, 0.5085], ["Mg", 0.4215, 0.2103, 0.7873], ["O", 0.2622, 0.162, 0.7944], ["O", 0.2014, 0.1315, 0.0086], ["Mg", 0.7028, 0.2154, 0.4893], ["O", 0.8754, 0.3525, 0.4211], ["Mg", 0.5236, 0.3451, 0.8541], ["Mg", 0.4978, 0.746, 0.8034], ["O", 0.8666, 0.8799, 0.5171], ["O", 0.7863, 0.5932, 0.8727], ["Mg", 0.9282, 0.8258, 0.7716]]}, "definitions": "The barrier for holes is the channel's valence edge less the insulator's, and that for electrons is the insulator's conduction edge less the channel's. By our own rule, the glass's valence edge passes over one filled level for every 20 anions, which in oxides usually puts it 0.2 to 0.7 eV under the highest, and with nitrogen can put it further. Its conduction edge passes over up to as many empty levels that are spread over fewer than ten atoms.", "run_times": ["r²SCAN and HSE06 on the channel's crystal in our DFT code (8 atoms): 44 s on 16 vCPUs (Intel Xeon).", "melt, quench and vibrations of the glass with PET-MAD, 6 runs (120 atoms): 1,067 to 2,972 s each on 4 vCPUs (AMD EPYC, Intel Xeon).", "r²SCAN relaxation of the glass in our DFT code, 6 runs (120 atoms): 136 to 436 s each on 16 vCPUs (AMD EPYC, Intel Xeon).", "levels of the glass in our DFT code, once with HSE06 and twice with dielectric-dependent PBE0, 6 runs (120 atoms): 425 to 1,077 s each on 16 vCPUs (AMD EPYC, Intel Xeon).", "melt and quench of the insulator on the channel with PET-MAD, 10 runs (254 atoms): 1,263 to 3,020 s each on 16 vCPUs (AMD EPYC).", "r²SCAN relaxation of the stack in our DFT code, 10 runs (254 atoms): 284 to 1,009 s each on 16 vCPUs (AMD EPYC, Intel Xeon)."]}